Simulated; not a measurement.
{"formula": "Rb2KInF6", "space_group": "I4/m", "property": "band gap under pressure", "method": {"name": "r²SCAN, from cells of slightly less and more volume with the shape and atoms relaxed, at 0 K", "program": "dft", "known_error": "In our tests of r²SCAN on nine mostly stiff crystals without moments, the gap's dE/d ln V was on average 1.0 eV from the measured one and its dE/dP 7 meV per GPa, though a soft crystal's error per GPa can be many times that."}, "notes": ["The remaining notes are on the crystal's structure and ground state.", "The gap of a halide in r²SCAN is typically 25 to 35% too narrow, by our tests."], "caution": "Some of these results are doubtful; see the notes after them.", "values": {"gap_slope_with_pressure_meV_per_GPa": 79.1, "gap_slope_with_log_volume_eV": -2.92, "least_direct_gap_slope_with_log_volume_eV": -4.3, "hydrostatic_bulk_modulus_GPa": 36.9}, "structure": {"cell": {"a": 6.35, "c": 9.264}, "sites": [["Rb", "4d", 0, 0.5, 0.25], ["K", "2a", 0, 0, 0], ["In", "2b", 0, 0, 0.5], ["F", "4e", 0, 0, 0.2748], ["F", "8h", 0.2148, 0.3396, 0]], "relaxed_in": "r²SCAN", "starting_structure": "a measured one from the Crystallography Open Database"}, "ground_state": {"method": "r²SCAN", "program": "dft", "energy_above_hull_meV_per_atom": 0, "band_gap_eV": 6.36, "magnetic_order": "none"}, "notes_on_the_results": {"notes": ["With 2% less and more volume (steps of 0.02 in ln V), and the shape and atoms relaxed, the pressure changes by +0.77 and −0.70 GPa, which is a bulk modulus of 36.9 GPa. Each 1% of volume changes a by 0.39% and c by 0.22%.", "The r²SCAN gap changes by +57 meV when squeezed and by −60 meV when stretched, so dE/d ln V is −2.92 eV and dE/dP is 79.1 meV per GPa.", "The least direct gap changes by +87 meV when squeezed and by −85 meV when stretched, so its dE/d ln V is −4.30 eV and its dE/dP is 116.7 meV per GPa.", "Its elastic constants didn't settle whether the structure is mechanically stable, and these results are for it with its symmetry kept."]}, "run_times": {"this_property": ["r²SCAN relaxation in a fixed cell, 7 runs (10 atoms, 6×6×6 k-mesh): from 4 s (2 steps) to 18 s (3 steps) on 16 vCPUs, summing to 56 s.", "r²SCAN single point with band energies, 3 runs (10 atoms, 4×4×4 k-mesh): from 15 s to 16 s (both of those: bands at 44 k-points) on 4 vCPUs (Intel Xeon), summing to 47 s.", "Together these used 18 vCPU-minutes."]}}